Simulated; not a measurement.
{"formula": "Ca2RhAg", "space_group": "P4/mmm", "property": "plasma frequency and Fermi velocity", "method": {"name": "r²SCAN", "program": "The DFT code and BoltzTraP2 26.3.1", "known_error": "In our tests on 28 metals, its plasma frequencies missed the measured ones by 13% in the median and were mostly too high, most of all in the magnets Fe and FeSn, at 1.7 and 2.6 times the measured."}, "notes": ["BoltzTraP2 interpolated the bands from 1365 irreducible k-points. The sums over the Fermi surface are at 300 K, without spin–orbit coupling. The plasma frequency is Drude's, unscreened. All electrons are taken to have one mean free path λ, which isn't calculated. Correlations that make electrons heavier are left out."], "caution": "The crystal's structure or ground state is in some doubt; see the notes after the results.", "structure": {"cell": {"a": 3.452, "c": 7.442}, "sites": [["Ca", "2g", 0, 0, 0.2237], ["Rh", "1c", 0.5, 0.5, 0], ["Ag", "1d", 0.5, 0.5, 0.5]], "relaxed_in": "r²SCAN", "starting_structure": "a calculated one from the Alexandria database"}, "values": {"plasma_frequency_eV": 4.18, "rms_fermi_velocity_1e5_m_per_s": 7.58, "resistivity_times_mean_free_path_1e-16_ohm_m2": 22.4, "lowest_plasma_frequency_eV": 3.93, "highest_plasma_frequency_eV": 4.64, "resistivity_times_mean_free_path_along_best_axis_1e-16_ohm_m2": 19.8, "resistivity_times_mean_free_path_along_worst_axis_1e-16_ohm_m2": 23.9}, "ground_state": {"method": "r²SCAN", "program": "dft", "energy_above_hull_meV_per_atom": 24, "magnetic_order": "none"}, "notes_on_the_results": {"notes": ["The plasma frequency is 3.93 eV in the ab plane and 4.64 along c, with a root mean square of 4.18. On their own k-mesh, these sums have 0.26 states per eV and atom at the Fermi level.", "The resistivity times λ is 23.9 × 10⁻¹⁶ Ω m² in the ab plane and 19.8 along c, with a harmonic mean of 22.4.", "The remaining notes are on the crystal's structure and ground state.", "Learned potentials relaxed some other structures of this formula and put them higher, and DFT didn't calculate them, so one may still be lower."]}, "run_times": {"this_property": ["r²SCAN single point with band energies, 6 runs (4 atoms, 486 k-points): from 8 s (bands at 92 k-points) to 16 s (bands at 544 k-points) on 4 vCPUs (AMD EPYC), summing to 79 s.", "r²SCAN single point with band energies (4 atoms, 486 k-points, bands at 1,365 k-points): 11 s on 16 vCPUs (AMD EPYC).", "BoltzTraP2, band interpolation and Boltzmann transport, 4 runs (4 atoms, 4 bands): from 13 s (228 irreducible k-points) to 24 s (1,365 irreducible k-points) on 4 vCPUs (AMD EPYC), summing to 70 s.", "Together these used 13 vCPU-minutes."]}}